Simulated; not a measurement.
{"series": "Selective deposition: a molecule's loss from a layer of each inhibitor on amorphous TiO₂ with 4.1 OH per nm², by H₂O [water]", "what_changes": "the inhibitor", "about": "These values are gathered from the members' own records, and the series may have further members that aren't given here. A pair of members is compared in the methods that have both. The methods disagree on it if two put it in opposite orders, each by more than any stated margin, and it's otherwise too close to tell if one is within that margin. Signs are counted likewise. A percentage is null where the mean size is within the margin. Agreement between methods doesn't show that they're right.", "quantities": [{"quantity": "the energy of the fastest reaction's top, from the reactants, in eV", "methods_and_checks": ["Each member is the first loss from one small, full layer, of a molecule from its better-held half (or of the nearest pairs, for a disulfide). A molecule's going back as it came is left out of the losses by heat. Which sorts were searched depends on what lies near those molecules, such as a proton of the face's, so a difference between members may be their packings' doing. A lower path, or another reaction altogether, may exist. Plane-wave PAW DFT on slabs in the DFT code. Learned potentials proposed the structures, r²SCAN+rVV10 converged them, and any other method is a single point on those. Energies have no zero-point terms. The fastest of the searched reactions is taken for each member, by transition-state theory at 250 °C and 10 Pa, so its sort can change along the series. No rate can exceed the gas's collisions with a site. A star marks what is bound to the surface, and an amorphous face is one small patch, whose sites may not be typical. A product can fall back until its by-product leaves, or until a further step uses it up, which is assumed to take a second. An H atom that splits off an arriving molecule on a metal is assumed not to return. This method's transition states missed our check against measurements: r²SCAN+rVV10 put 18 of 19, mostly of small molecules on silicon and metals, lower against the gas than experiments do, and was off by 0.38 eV on average (76% of their mean size, or 3.7 decades in a rate at 250 °C), and rev-vdW-DF2 by 0.30 eV (59%). A second check judged r²SCAN+rVV10's mean errors by pass marks that we fixed beforehand. Its measurements are mostly of small molecules, and its desorptions mostly of weakly bound ones, near 200 K. The 55 free-energy barriers to desorption from metals were 22% off, mostly too high, which passes, but is no better than guessing one value for all (rev-vdW-DF2 was 30% off, mostly too low, and misses). Without Au and Ag r²SCAN+rVV10's error is 32%, which would miss. The 31 on bare oxides and graphite were 18% off, which passes (rev-vdW-DF2 was 29% off, and misses). The 20 prefactors of desorption were 1.5 decades off, mostly too high, which only just passes, but is no better than guessing one value for all. The 16 free-energy barriers to a first reaction on metals were 26% off, mostly too low, which misses (rev-vdW-DF2 was 26% off, mostly too low, and misses). The 14 free-energy barriers to a layer's decomposition on metals were 51% off, mostly too high, which misses, and is no better than guessing one value for all (rev-vdW-DF2 was 50% off, and misses). The worst was four times too high, in a perfect layer that left its fragments no free site, and 3 more layers gave no value. The 10 chances that a precursor reacts at a collision were 4.2 decades off, too high in 8, which misses, and is no better than guessing one value for all (rev-vdW-DF2 was 4.0 decades off, too high in 8, and misses). About half of those references are our estimates from the dose that saturates a face, whereas the calculation is for its best site. The 12 chances that H₂ or CH₄ reacts at a collision with a metal were 1.6 decades off, too high in 12, which passes (rev-vdW-DF2 was 1.0 decades off, too high in 10, and passes). The 43 full layers' densities were 27% off, which misses. On metals the outcome was right for 42 of 43 molecules that react on heating, and 18 of 27 that leave whole, which misses. Another 5 of its slowest cases hadn't ended. No rate was checked for a precursor of Mo, Ru or Hf, on a native oxide, or for any precursor on a layer. These are calculated steps on ideal slabs, and no forecast of whether or where a film grows, even where the methods agree. A rule that we built on such steps called 22 of 50 published cases of selective deposition rightly (44%), where always saying “no selectivity” gets 25."], "members": [{"member": "AcOH [acetic acid]", "note": "C₂H₃O₂* + H₂O → AcOH + OH*. In r²SCAN+rVV10 its products lie 1.29 eV above that top, which can matter more to its rate. The face has rearranged under the bound molecule, in that 2 of its Ti–O bonds parted. The binding includes that, and no barrier to it was searched for. The layer is crowded, in that its weakest molecule gains 0.6 eV less than a lone one in r²SCAN+rVV10. Any one molecule's loss can relieve that, so a fast loss may only thin the layer. ", "r²SCAN+rVV10": -0.72, "rev-vdW-DF2": -0.67, "optB88-vdW": -0.68, "HSE06-D3(BJ)": -0.64, "ωB97M-V": -0.53}, {"member": "BuSH [butanethiol]", "note": "C₄H₉S* + H₂O → BuSH + OH*. In r²SCAN+rVV10 its products lie 0.37 eV above that top, which can matter more to its rate. The layer is crowded, in that its weakest molecule gains 0.3 eV less than a lone one in r²SCAN+rVV10. Any one molecule's loss can relieve that, so a fast loss may only thin the layer. ", "r²SCAN+rVV10": -0.23, "rev-vdW-DF2": -0.1, "optB88-vdW": -0.14, "HSE06-D3(BJ)": -0.08, "ωB97M-V": -0.08}, {"member": "EtOH [ethanol]", "note": "C₂H₅O* + H₂O → EtOH + OH*. In r²SCAN+rVV10 its products lie 0.41 eV above that top, which can matter more to its rate. The layer is crowded, in that its weakest molecule gains 0.5 eV less than a lone one in r²SCAN+rVV10. Any one molecule's loss can relieve that, so a fast loss may only thin the layer. ", "r²SCAN+rVV10": -0.07, "rev-vdW-DF2": 0.07, "optB88-vdW": 0.05, "HSE06-D3(BJ)": 0.04, "ωB97M-V": 0.05}, {"member": "Hacac [acetylacetone (enol)]", "note": "C₅H₇O₂* + H₂O → Hacac + OH*. In r²SCAN+rVV10 its products lie 0.81 eV above that top, which can matter more to its rate. The layer is crowded, in that its weakest molecule gains 1.0 eV less than a lone one in r²SCAN+rVV10. Any one molecule's loss can relieve that, so a fast loss may only thin the layer. ", "r²SCAN+rVV10": 0.01, "rev-vdW-DF2": 0.06, "optB88-vdW": -0.02, "HSE06-D3(BJ)": 0.05, "ωB97M-V": 0.06}, {"member": "Si(nPr)(OMe)₃ [trimethoxy(propyl)silane]", "note": "C₅H₁₃O₃Si* + H₂O → C₅H₁₄O₃Si + OH*. In r²SCAN+rVV10 its products lie 1.05 eV above that top, which can matter more to its rate. The layer is crowded, in that its weakest molecule gains 0.6 eV less than a lone one in r²SCAN+rVV10. Any one molecule's loss can relieve that, so a fast loss may only thin the layer. ", "r²SCAN+rVV10": 0.37, "rev-vdW-DF2": 0.47, "optB88-vdW": 0.42, "HSE06-D3(BJ)": 0.54, "ωB97M-V": 0.52}, {"member": "SiMe₂(NMe₂)₂ [bis(dimethylamino)dimethylsilane]", "note": "C₄H₁₂NOSi* + H₂O → C₄H₁₃NOSi + OH*. A stretch of its way has no located saddle, and a higher one may lie there. In r²SCAN+rVV10 its products lie 0.71 eV above that top, which can matter more to its rate. The layer is crowded, in that its weakest molecule gains 0.3 eV less than a lone one in r²SCAN+rVV10. Any one molecule's loss can relieve that, so a fast loss may only thin the layer. ", "r²SCAN+rVV10": 0.35, "rev-vdW-DF2": 0.47, "optB88-vdW": 0.47, "HSE06-D3(BJ)": 0.61}, {"member": "SiMe₃(NMe₂) [(dimethylamino)trimethylsilane]", "note": "C₃H₉OSi* + H₂O → C₃H₁₀OSi + OH*. In r²SCAN+rVV10 its products lie 0.38 eV above that top, which can matter more to its rate. ", "r²SCAN+rVV10": 0.25, "rev-vdW-DF2": 0.39, "optB88-vdW": 0.33, "HSE06-D3(BJ)": 0.47, "ωB97M-V": 0.42}, {"member": "aniline", "note": "C₆H₆N* + H₂O → aniline + OH*. Another proposed path, which might be lower, came to nothing in DFT. The layer is crowded, in that its weakest molecule gains 0.3 eV less than a lone one in r²SCAN+rVV10. Any one molecule's loss can relieve that, so a fast loss may only thin the layer. ", "r²SCAN+rVV10": -0.2, "rev-vdW-DF2": -0.08, "optB88-vdW": -0.16, "HSE06-D3(BJ)": -0.07}, {"member": "hexyne [3-hexyne]", "note": "C₆H₁₁O* + H₂O → C₆H₁₂O + OH*. In r²SCAN+rVV10 its products lie 0.41 eV above that top, which can matter more to its rate. The layer is crowded, in that its weakest molecule gains 0.5 eV less than a lone one in r²SCAN+rVV10. Any one molecule's loss can relieve that, so a fast loss may only thin the layer. The C₆H₁₂O that leaves is the enol. The ketone wasn't searched, and may leave sooner. ", "r²SCAN+rVV10": 0.02, "rev-vdW-DF2": 0.17, "optB88-vdW": 0.14, "HSE06-D3(BJ)": 0.21, "ωB97M-V": 0.14}], "agreement": {"margin": 0.03, "all methods": {"on_each_member's_sign": {"agree": 6, "disagree": 1, "too_close_to_tell": 2}, "on_each_pair's_order": {"agree": 32, "disagree": 1, "too_close_to_tell": 3}}, "rev-vdW-DF2 against r²SCAN+rVV10": {"on_each_member's_sign": {"agree": 6, "disagree": 1, "too_close_to_tell": 2}, "on_each_pair's_order": {"agree": 32, "disagree": 0, "too_close_to_tell": 4}, "mean_difference": 0.111, "mean_absolute_difference_as_percent_of_the_mean_size": 45.0, "mean_absolute_difference_in_changes_between_members_as_percent_of_their_mean_size": 10.7}, "optB88-vdW against r²SCAN+rVV10": {"on_each_member's_sign": {"agree": 6, "disagree": 1, "too_close_to_tell": 2}, "on_each_pair's_order": {"agree": 32, "disagree": 1, "too_close_to_tell": 3}, "mean_difference": 0.07, "mean_absolute_difference_as_percent_of_the_mean_size": 31.1, "mean_absolute_difference_in_changes_between_members_as_percent_of_their_mean_size": 14.7}, "HSE06-D3(BJ) against r²SCAN+rVV10": {"on_each_member's_sign": {"agree": 6, "disagree": 1, "too_close_to_tell": 2}, "on_each_pair's_order": {"agree": 32, "disagree": 0, "too_close_to_tell": 4}, "mean_difference": 0.15, "mean_absolute_difference_as_percent_of_the_mean_size": 60.8, "mean_absolute_difference_in_changes_between_members_as_percent_of_their_mean_size": 21.2}, "ωB97M-V against r²SCAN+rVV10": {"on_each_member's_sign": {"agree": 4, "disagree": 1, "too_close_to_tell": 2}, "on_each_pair's_order": {"agree": 19, "disagree": 0, "too_close_to_tell": 2}, "mean_difference": 0.136, "mean_absolute_difference_as_percent_of_the_mean_size": 56.9, "mean_absolute_difference_in_changes_between_members_as_percent_of_their_mean_size": 12.7}}}, {"quantity": "the fastest reaction's barrier from the bound molecule, in eV", "methods_and_checks": ["Each member is the first loss from one small, full layer, of a molecule from its better-held half (or of the nearest pairs, for a disulfide). A molecule's going back as it came is left out of the losses by heat. Which sorts were searched depends on what lies near those molecules, such as a proton of the face's, so a difference between members may be their packings' doing. A lower path, or another reaction altogether, may exist. Plane-wave PAW DFT on slabs in the DFT code. Learned potentials proposed the structures, r²SCAN+rVV10 converged them, and any other method is a single point on those. Energies have no zero-point terms. The fastest of the searched reactions is taken for each member, by transition-state theory at 250 °C and 10 Pa, so its sort can change along the series. No rate can exceed the gas's collisions with a site. A star marks what is bound to the surface, and an amorphous face is one small patch, whose sites may not be typical. A product can fall back until its by-product leaves, or until a further step uses it up, which is assumed to take a second. An H atom that splits off an arriving molecule on a metal is assumed not to return. This method's transition states missed our check against measurements: r²SCAN+rVV10 put 18 of 19, mostly of small molecules on silicon and metals, lower against the gas than experiments do, and was off by 0.38 eV on average (76% of their mean size, or 3.7 decades in a rate at 250 °C), and rev-vdW-DF2 by 0.30 eV (59%). A second check judged r²SCAN+rVV10's mean errors by pass marks that we fixed beforehand. Its measurements are mostly of small molecules, and its desorptions mostly of weakly bound ones, near 200 K. The 55 free-energy barriers to desorption from metals were 22% off, mostly too high, which passes, but is no better than guessing one value for all (rev-vdW-DF2 was 30% off, mostly too low, and misses). Without Au and Ag r²SCAN+rVV10's error is 32%, which would miss. The 31 on bare oxides and graphite were 18% off, which passes (rev-vdW-DF2 was 29% off, and misses). The 20 prefactors of desorption were 1.5 decades off, mostly too high, which only just passes, but is no better than guessing one value for all. The 16 free-energy barriers to a first reaction on metals were 26% off, mostly too low, which misses (rev-vdW-DF2 was 26% off, mostly too low, and misses). The 14 free-energy barriers to a layer's decomposition on metals were 51% off, mostly too high, which misses, and is no better than guessing one value for all (rev-vdW-DF2 was 50% off, and misses). The worst was four times too high, in a perfect layer that left its fragments no free site, and 3 more layers gave no value. The 10 chances that a precursor reacts at a collision were 4.2 decades off, too high in 8, which misses, and is no better than guessing one value for all (rev-vdW-DF2 was 4.0 decades off, too high in 8, and misses). About half of those references are our estimates from the dose that saturates a face, whereas the calculation is for its best site. The 12 chances that H₂ or CH₄ reacts at a collision with a metal were 1.6 decades off, too high in 12, which passes (rev-vdW-DF2 was 1.0 decades off, too high in 10, and passes). The 43 full layers' densities were 27% off, which misses. On metals the outcome was right for 42 of 43 molecules that react on heating, and 18 of 27 that leave whole, which misses. Another 5 of its slowest cases hadn't ended. No rate was checked for a precursor of Mo, Ru or Hf, on a native oxide, or for any precursor on a layer. These are calculated steps on ideal slabs, and no forecast of whether or where a film grows, even where the methods agree. A rule that we built on such steps called 22 of 50 published cases of selective deposition rightly (44%), where always saying “no selectivity” gets 25."], "members": [{"member": "AcOH [acetic acid]", "note": "C₂H₃O₂* + H₂O → AcOH + OH*. In r²SCAN+rVV10 its products lie 1.29 eV above that top, which can matter more to its rate. The face has rearranged under the bound molecule, in that 2 of its Ti–O bonds parted. The binding includes that, and no barrier to it was searched for. The layer is crowded, in that its weakest molecule gains 0.6 eV less than a lone one in r²SCAN+rVV10. Any one molecule's loss can relieve that, so a fast loss may only thin the layer. ", "r²SCAN+rVV10": 0.0, "rev-vdW-DF2": 0.01, "optB88-vdW": 0.01, "HSE06-D3(BJ)": 0.02, "ωB97M-V": 0.02}, {"member": "BuSH [butanethiol]", "note": "C₄H₉S* + H₂O → BuSH + OH*. In r²SCAN+rVV10 its products lie 0.37 eV above that top, which can matter more to its rate. The layer is crowded, in that its weakest molecule gains 0.3 eV less than a lone one in r²SCAN+rVV10. Any one molecule's loss can relieve that, so a fast loss may only thin the layer. ", "r²SCAN+rVV10": 0.65, "rev-vdW-DF2": 0.66, "optB88-vdW": 0.64, "HSE06-D3(BJ)": 0.65, "ωB97M-V": 0.75}, {"member": "EtOH [ethanol]", "note": "C₂H₅O* + H₂O → EtOH + OH*. In r²SCAN+rVV10 its products lie 0.41 eV above that top, which can matter more to its rate. The layer is crowded, in that its weakest molecule gains 0.5 eV less than a lone one in r²SCAN+rVV10. Any one molecule's loss can relieve that, so a fast loss may only thin the layer. ", "r²SCAN+rVV10": 0.8, "rev-vdW-DF2": 0.78, "optB88-vdW": 0.83, "ωB97M-V": 0.88}, {"member": "Hacac [acetylacetone (enol)]", "note": "C₅H₇O₂* + H₂O → Hacac + OH*. In r²SCAN+rVV10 its products lie 0.81 eV above that top, which can matter more to its rate. The layer is crowded, in that its weakest molecule gains 1.0 eV less than a lone one in r²SCAN+rVV10. Any one molecule's loss can relieve that, so a fast loss may only thin the layer. ", "rev-vdW-DF2": 0.7, "HSE06-D3(BJ)": 0.7, "ωB97M-V": 0.67}, {"member": "Si(nPr)(OMe)₃ [trimethoxy(propyl)silane]", "note": "C₅H₁₃O₃Si* + H₂O → C₅H₁₄O₃Si + OH*. In r²SCAN+rVV10 its products lie 1.05 eV above that top, which can matter more to its rate. The layer is crowded, in that its weakest molecule gains 0.6 eV less than a lone one in r²SCAN+rVV10. Any one molecule's loss can relieve that, so a fast loss may only thin the layer. ", "r²SCAN+rVV10": 1.28, "rev-vdW-DF2": 1.22, "optB88-vdW": 1.26, "HSE06-D3(BJ)": 1.34, "ωB97M-V": 1.41}, {"member": "SiMe₂(NMe₂)₂ [bis(dimethylamino)dimethylsilane]", "note": "C₄H₁₂NOSi* + H₂O → C₄H₁₃NOSi + OH*. A stretch of its way has no located saddle, and a higher one may lie there. In r²SCAN+rVV10 its products lie 0.71 eV above that top, which can matter more to its rate. The layer is crowded, in that its weakest molecule gains 0.3 eV less than a lone one in r²SCAN+rVV10. Any one molecule's loss can relieve that, so a fast loss may only thin the layer. ", "r²SCAN+rVV10": 1.15, "rev-vdW-DF2": 1.09, "optB88-vdW": 1.14, "HSE06-D3(BJ)": 1.27}, {"member": "SiMe₃(NMe₂) [(dimethylamino)trimethylsilane]", "note": "C₃H₉OSi* + H₂O → C₃H₁₀OSi + OH*. In r²SCAN+rVV10 its products lie 0.38 eV above that top, which can matter more to its rate. ", "r²SCAN+rVV10": 0.72, "rev-vdW-DF2": 0.78, "optB88-vdW": 0.79, "HSE06-D3(BJ)": 0.86, "ωB97M-V": 0.85}, {"member": "aniline", "note": "C₆H₆N* + H₂O → aniline + OH*. Another proposed path, which might be lower, came to nothing in DFT. The layer is crowded, in that its weakest molecule gains 0.3 eV less than a lone one in r²SCAN+rVV10. Any one molecule's loss can relieve that, so a fast loss may only thin the layer. ", "r²SCAN+rVV10": 0.54, "rev-vdW-DF2": 0.49, "optB88-vdW": 0.52, "HSE06-D3(BJ)": 0.55}, {"member": "hexyne [3-hexyne]", "note": "C₆H₁₁O* + H₂O → C₆H₁₂O + OH*. In r²SCAN+rVV10 its products lie 0.41 eV above that top, which can matter more to its rate. The layer is crowded, in that its weakest molecule gains 0.5 eV less than a lone one in r²SCAN+rVV10. Any one molecule's loss can relieve that, so a fast loss may only thin the layer. The C₆H₁₂O that leaves is the enol. The ketone wasn't searched, and may leave sooner. ", "r²SCAN+rVV10": 0.91, "rev-vdW-DF2": 0.9, "optB88-vdW": 0.93, "HSE06-D3(BJ)": 0.98, "ωB97M-V": 0.98}]}, {"quantity": "the fastest reaction's effective free-energy barrier G at 250 °C and 10 Pa, in eV, such that its rate for a site is (kT/h) exp(−G/kT)", "methods_and_checks": ["Each member is the first loss from one small, full layer, of a molecule from its better-held half (or of the nearest pairs, for a disulfide). A molecule's going back as it came is left out of the losses by heat. Which sorts were searched depends on what lies near those molecules, such as a proton of the face's, so a difference between members may be their packings' doing. A lower path, or another reaction altogether, may exist. Plane-wave PAW DFT on slabs in the DFT code. Learned potentials proposed the structures, r²SCAN+rVV10 converged them, and any other method is a single point on those. Energies have no zero-point terms. The fastest of the searched reactions is taken for each member, by transition-state theory at 250 °C and 10 Pa, so its sort can change along the series. No rate can exceed the gas's collisions with a site. A star marks what is bound to the surface, and an amorphous face is one small patch, whose sites may not be typical. A product can fall back until its by-product leaves, or until a further step uses it up, which is assumed to take a second. An H atom that splits off an arriving molecule on a metal is assumed not to return. This method's transition states missed our check against measurements: r²SCAN+rVV10 put 18 of 19, mostly of small molecules on silicon and metals, lower against the gas than experiments do, and was off by 0.38 eV on average (76% of their mean size, or 3.7 decades in a rate at 250 °C), and rev-vdW-DF2 by 0.30 eV (59%). A second check judged r²SCAN+rVV10's mean errors by pass marks that we fixed beforehand. Its measurements are mostly of small molecules, and its desorptions mostly of weakly bound ones, near 200 K. The 55 free-energy barriers to desorption from metals were 22% off, mostly too high, which passes, but is no better than guessing one value for all (rev-vdW-DF2 was 30% off, mostly too low, and misses). Without Au and Ag r²SCAN+rVV10's error is 32%, which would miss. The 31 on bare oxides and graphite were 18% off, which passes (rev-vdW-DF2 was 29% off, and misses). The 20 prefactors of desorption were 1.5 decades off, mostly too high, which only just passes, but is no better than guessing one value for all. The 16 free-energy barriers to a first reaction on metals were 26% off, mostly too low, which misses (rev-vdW-DF2 was 26% off, mostly too low, and misses). The 14 free-energy barriers to a layer's decomposition on metals were 51% off, mostly too high, which misses, and is no better than guessing one value for all (rev-vdW-DF2 was 50% off, and misses). The worst was four times too high, in a perfect layer that left its fragments no free site, and 3 more layers gave no value. The 10 chances that a precursor reacts at a collision were 4.2 decades off, too high in 8, which misses, and is no better than guessing one value for all (rev-vdW-DF2 was 4.0 decades off, too high in 8, and misses). About half of those references are our estimates from the dose that saturates a face, whereas the calculation is for its best site. The 12 chances that H₂ or CH₄ reacts at a collision with a metal were 1.6 decades off, too high in 12, which passes (rev-vdW-DF2 was 1.0 decades off, too high in 10, and passes). The 43 full layers' densities were 27% off, which misses. On metals the outcome was right for 42 of 43 molecules that react on heating, and 18 of 27 that leave whole, which misses. Another 5 of its slowest cases hadn't ended. No rate was checked for a precursor of Mo, Ru or Hf, on a native oxide, or for any precursor on a layer. These are calculated steps on ideal slabs, and no forecast of whether or where a film grows, even where the methods agree. A rule that we built on such steps called 22 of 50 published cases of selective deposition rightly (44%), where always saying “no selectivity” gets 25."], "members": [{"member": "AcOH [acetic acid]", "note": "C₂H₃O₂* + H₂O → AcOH + OH*. In r²SCAN+rVV10 its products lie 1.29 eV above that top, which can matter more to its rate. In r²SCAN+rVV10 that rate is 10^0.9 s⁻¹. The face has rearranged under the bound molecule, in that 2 of its Ti–O bonds parted. The binding includes that, and no barrier to it was searched for. The layer is crowded, in that its weakest molecule gains 0.6 eV less than a lone one in r²SCAN+rVV10. Any one molecule's loss can relieve that, so a fast loss may only thin the layer. ", "r²SCAN+rVV10": 1.26, "rev-vdW-DF2": 1.14, "optB88-vdW": 1.24, "HSE06-D3(BJ)": 1.22, "ωB97M-V": 1.34}, {"member": "BuSH [butanethiol]", "note": "C₄H₉S* + H₂O → BuSH + OH*. In r²SCAN+rVV10 its products lie 0.37 eV above that top, which can matter more to its rate. In r²SCAN+rVV10 that rate is 10^3.8 s⁻¹. The layer is crowded, in that its weakest molecule gains 0.3 eV less than a lone one in r²SCAN+rVV10. Any one molecule's loss can relieve that, so a fast loss may only thin the layer. ", "r²SCAN+rVV10": 0.96, "rev-vdW-DF2": 1.08, "optB88-vdW": 1.05, "HSE06-D3(BJ)": 1.1, "ωB97M-V": 1.1}, {"member": "EtOH [ethanol]", "note": "C₂H₅O* + H₂O → EtOH + OH*. In r²SCAN+rVV10 its products lie 0.41 eV above that top, which can matter more to its rate. In r²SCAN+rVV10 that rate is 10^1.4 s⁻¹. The layer is crowded, in that its weakest molecule gains 0.5 eV less than a lone one in r²SCAN+rVV10. Any one molecule's loss can relieve that, so a fast loss may only thin the layer. ", "r²SCAN+rVV10": 1.21, "rev-vdW-DF2": 1.35, "optB88-vdW": 1.34, "HSE06-D3(BJ)": 1.32, "ωB97M-V": 1.33}, {"member": "Hacac [acetylacetone (enol)]", "note": "C₅H₇O₂* + H₂O → Hacac + OH*. In r²SCAN+rVV10 its products lie 0.81 eV above that top, which can matter more to its rate. In r²SCAN+rVV10 that rate is 10^-0.6 s⁻¹. The layer is crowded, in that its weakest molecule gains 1.0 eV less than a lone one in r²SCAN+rVV10. Any one molecule's loss can relieve that, so a fast loss may only thin the layer. ", "r²SCAN+rVV10": 1.41, "rev-vdW-DF2": 1.4, "optB88-vdW": 1.47, "HSE06-D3(BJ)": 1.45, "ωB97M-V": 1.48}, {"member": "Si(nPr)(OMe)₃ [trimethoxy(propyl)silane]", "note": "C₅H₁₃O₃Si* + H₂O → C₅H₁₄O₃Si + OH*. In r²SCAN+rVV10 its products lie 1.05 eV above that top, which can matter more to its rate. In r²SCAN+rVV10 that rate is 10^-5.5 s⁻¹. The layer is crowded, in that its weakest molecule gains 0.6 eV less than a lone one in r²SCAN+rVV10. Any one molecule's loss can relieve that, so a fast loss may only thin the layer. ", "r²SCAN+rVV10": 1.92, "rev-vdW-DF2": 1.77, "optB88-vdW": 2.04, "HSE06-D3(BJ)": 2.02, "ωB97M-V": 2.05}, {"member": "SiMe₂(NMe₂)₂ [bis(dimethylamino)dimethylsilane]", "note": "C₄H₁₂NOSi* + H₂O → C₄H₁₃NOSi + OH*. A stretch of its way has no located saddle, and a higher one may lie there. In r²SCAN+rVV10 its products lie 0.71 eV above that top, which can matter more to its rate. In r²SCAN+rVV10 that rate is 10^-3.0 s⁻¹. The layer is crowded, in that its weakest molecule gains 0.3 eV less than a lone one in r²SCAN+rVV10. Any one molecule's loss can relieve that, so a fast loss may only thin the layer. ", "r²SCAN+rVV10": 1.66, "rev-vdW-DF2": 1.79, "optB88-vdW": 1.79, "HSE06-D3(BJ)": 1.92}, {"member": "SiMe₃(NMe₂) [(dimethylamino)trimethylsilane]", "note": "C₃H₉OSi* + H₂O → C₃H₁₀OSi + OH*. In r²SCAN+rVV10 its products lie 0.38 eV above that top, which can matter more to its rate. In r²SCAN+rVV10 that rate is 10^-1.5 s⁻¹. ", "r²SCAN+rVV10": 1.5, "rev-vdW-DF2": 1.64, "optB88-vdW": 1.58, "HSE06-D3(BJ)": 1.72, "ωB97M-V": 1.67}, {"member": "aniline", "note": "C₆H₆N* + H₂O → aniline + OH*. Another proposed path, which might be lower, came to nothing in DFT. In r²SCAN+rVV10 that rate is 10^3.0 s⁻¹. The layer is crowded, in that its weakest molecule gains 0.3 eV less than a lone one in r²SCAN+rVV10. Any one molecule's loss can relieve that, so a fast loss may only thin the layer. ", "r²SCAN+rVV10": 1.04, "rev-vdW-DF2": 1.16, "optB88-vdW": 1.08, "HSE06-D3(BJ)": 1.18}, {"member": "hexyne [3-hexyne]", "note": "C₆H₁₁O* + H₂O → C₆H₁₂O + OH*. In r²SCAN+rVV10 its products lie 0.41 eV above that top, which can matter more to its rate. In r²SCAN+rVV10 that rate is 10^0.3 s⁻¹. The layer is crowded, in that its weakest molecule gains 0.5 eV less than a lone one in r²SCAN+rVV10. Any one molecule's loss can relieve that, so a fast loss may only thin the layer. The C₆H₁₂O that leaves is the enol. The ketone wasn't searched, and may leave sooner. ", "r²SCAN+rVV10": 1.32, "rev-vdW-DF2": 1.46, "optB88-vdW": 1.45, "HSE06-D3(BJ)": 1.5, "ωB97M-V": 1.44}], "agreement": {"margin": 0.05, "all methods": {"on_each_member's_sign": {"agree": 9, "disagree": 0}, "on_each_pair's_order": {"agree": 30, "disagree": 1, "too_close_to_tell": 5}}, "rev-vdW-DF2 against r²SCAN+rVV10": {"on_each_member's_sign": {"agree": 9, "disagree": 0}, "on_each_pair's_order": {"agree": 31, "disagree": 1, "too_close_to_tell": 4}, "mean_difference": 0.0567, "mean_absolute_difference_as_percent_of_the_mean_size": 8.7, "mean_absolute_difference_in_changes_between_members_as_percent_of_their_mean_size": 35.0}, "optB88-vdW against r²SCAN+rVV10": {"on_each_member's_sign": {"agree": 9, "disagree": 0}, "on_each_pair's_order": {"agree": 33, "disagree": 0, "too_close_to_tell": 3}, "mean_difference": 0.0844, "mean_absolute_difference_as_percent_of_the_mean_size": 6.5, "mean_absolute_difference_in_changes_between_members_as_percent_of_their_mean_size": 16.3}, "HSE06-D3(BJ) against r²SCAN+rVV10": {"on_each_member's_sign": {"agree": 9, "disagree": 0}, "on_each_pair's_order": {"agree": 33, "disagree": 0, "too_close_to_tell": 3}, "mean_difference": 0.128, "mean_absolute_difference_as_percent_of_the_mean_size": 10.0, "mean_absolute_difference_in_changes_between_members_as_percent_of_their_mean_size": 30.0}, "ωB97M-V against r²SCAN+rVV10": {"on_each_member's_sign": {"agree": 7, "disagree": 0}, "on_each_pair's_order": {"agree": 19, "disagree": 0, "too_close_to_tell": 2}, "mean_difference": 0.119, "mean_absolute_difference_as_percent_of_the_mean_size": 8.7, "mean_absolute_difference_in_changes_between_members_as_percent_of_their_mean_size": 11.9}}}]}